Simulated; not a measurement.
{"formula": "Y4Pd12P", "space_group": "Im-3m", "property": "relaxed structure and formation energy", "method": {"name": "r²SCAN", "program": "dft", "known_error": "On alloys and other crystals with few anions or none in our tests, it missed measured formation enthalpies by 0.05 eV per atom and volumes by 1.5% on average. Its competing phases and elements may have used any of our builds. Put on one zero, their energies agreed within 0.13 meV per atom in nine of ten, but about one magnetic run in fifty ended in another state."}, "notes": ["A learned potential took the relaxation's first steps, and DFT finished it. No distortion of lower symmetry was looked for, except any that an order of spins or orbitals brings, so the crystal may be unstable against one.", "The hull is built from a list of measured and predicted phases of these elements, in the same method. Most of those were relaxed by a learned potential and then loosely by DFT, which in a few left the potential's cell as it was.", "In our tests the cohesive energies of 22 transition metals missed by 0.4 eV per atom on average, and a compound carries its elements' errors in proportion.", "The states at the Fermi level are averaged over about 0.1 eV.", "A label such as Pd1 counts that element's sites, in the structure's order.", "The formation energy is relative to hcp Y (ferromagnetic in r²SCAN, unlike the real metal; the moments lower that metal by about 40 meV per Y atom), fcc Pd (ferromagnetic in r²SCAN, unlike the real metal; the moments lower that metal by about 10 meV per Pd atom) and black P (measured enthalpies usually start from red P or else from white P, which lies higher).", "Our list of phases has no other structure of this formula, so none was compared."], "structure": {"cell": {"a": 8.357}, "sites": [["Y", "8c", 0.25, 0.25, 0.25], ["Pd", "12d", 0.25, 0, 0.5], ["Pd", "12e", 0.2752, 0, 0], ["P", "2a", 0, 0, 0]], "relaxed_in": "r²SCAN", "before_relaxation": {"source": "a calculated one from the Alexandria database", "space_group": "Im-3m", "cell": {"a": 8.426}, "sites": [["Y", "8c", 0.25, 0.25, 0.25], ["Pd", "12d", 0.25, 0, 0.5], ["Pd", "12e", 0.2745, 0, 0], ["P", "2a", 0, 0, 0]]}}, "values": {"formation_energy_eV_per_atom": -0.929, "energy_above_hull_meV_per_atom": 0, "cohesive_energy_eV_per_atom": 4.99, "band_gap_eV": 0.0, "states_at_fermi_level_per_eV_per_atom": 0.2, "unenhanced_sommerfeld_coefficient_mJ_per_K2_per_mol_of_atoms": 0.47, "density_g_per_cm3": 9.47, "volume_Å3_per_atom": 17.17, "magnetic_order": "none", "dimensions_of_bonding": 3, "is_polar": false, "nearest_neighbours_Å": {"Pd–P": 2.3, "Pd–Pd": 2.81, "Y–Pd": 2.95}, "neighbours": {"Y": "12 Pd (6 at 2.95 and 6 at 2.96 Å) [cuboctahedron]", "Pd1": "8 Pd (4 at 2.81 and 4 at 2.95 Å) and 4 Y at 2.95 Å [cuboctahedron]", "Pd2": "1 P at 2.30 Å, 4 Pd at 2.81 Å and 4 Y at 2.96 Å", "P": "6 Pd at 2.30 Å [PPd₆ octahedron]"}, "lowest_mixture_of_other_formulas": [{"formula": "YPd3", "space_group": "Pm-3m", "share_of_atoms": 0.767, "formation_energy_eV_per_atom": -0.883, "structure_is_from": "the Materials Project"}, {"formula": "Y3Pd20P6", "space_group": "Fm-3m", "share_of_atoms": 0.148, "formation_energy_eV_per_atom": -0.766, "structure_is_by_analogy": true}, {"formula": "YPdP", "space_group": "P6_3/mmc", "share_of_atoms": 0.084, "formation_energy_eV_per_atom": -1.387, "structure_is_by_analogy": true}], "energy_above_that_mixture_meV_per_atom": -20}, "notes_on_the_results": {"notes": ["The relaxed crystal is itself among the listed phases, one from Alexandria.", "No lower state came from starting with parallel spins."]}, "run_times": {"relaxation_and_ground_state": ["The learned potential PET-MAD, first guess at the structure, which DFT may not use (17 atoms): 12 s on 4 vCPUs (AMD EPYC).", "r²SCAN single point, 4 runs (17 atoms): from 7 s (5×5×5 k-mesh, light settings) to 14 s (32 k-points, spin-polarised) on 4 vCPUs (AMD EPYC), summing to 47 s.", "r²SCAN single point (17 atoms, 9×9×9 k-mesh): 12 s on 16 vCPUs (AMD EPYC).", "r²SCAN relaxation (17 atoms, 5×5×5 k-mesh, 6 steps): 10 s on 16 vCPUs (AMD EPYC).", "r²SCAN single point with band energies (17 atoms, 6×6×6 k-mesh, bands at 47 k-points): 15 s on 16 vCPUs (AMD EPYC).", "Together these used 14 vCPU-minutes."]}}